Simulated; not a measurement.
{"formula": "MgSnAsP", "space_group": "Cc", "property": "large polarons", "method": {"name": "r²SCAN+rVV10, by Fröhlich's model and Feynman's solution of it, from the band masses, the Born charges and the vibrations at Γ, with the response to a field in r²SCAN", "program": "dft", "known_error": "In our tests on six simple semiconductors and halides, the electrons' coupling lay within 20% of the value that follows from measurements in five (listed by Devreese, arXiv:cond-mat/0004497) and was half of it in CuCl (whose measured phonon we took from memory), and holes, edges of d or f bands and compounds of Pb, Bi or Po weren't tested."}, "notes": ["Spin–orbit coupling is left out. Where an edge is made of the levels of Sn or As, other than s levels, it can change that carrier's mass severalfold, and the other values change with the mass.", "Masses are in electron masses, at the polar phonons' energy from each band edge, and α is the Fröhlich coupling. The model leaves out short-range forces, which can trap a carrier whatever its α.", "The remaining notes are on the crystal's structure and ground state.", "The gap in r²SCAN+rVV10 is typically 20 to 30% too narrow, by our tests."], "caution": "Some of these results are doubtful; see the notes after them.", "values": {"electron_frohlich_coupling": 0.17, "electron_polaron_binding_meV": 6.5, "electron_polaron_mass_m_e": 0.14, "hole_frohlich_coupling": 0.314, "hole_polaron_binding_meV": 12, "hole_polaron_mass_m_e": 0.45, "mean_longitudinal_polar_phonon_meV": 38}, "structure": {"cell": {"a": 8.455, "b": 8.457, "c": 7.181, "beta": 125.78}, "sites": [["Mg", "4a", 0, 0.1332, 0], ["Sn", "4a", 0.0102, 0.3784, 0.5001], ["As", "4a", 0.131, 0.1234, 0.7495], ["P", "4a", 0.1301, 0.3782, 0.2507]], "relaxed_in": "r²SCAN+rVV10", "starting_structure": "a calculated one from the Open Quantum Materials Database"}, "ground_state": {"method": "r²SCAN+rVV10", "program": "dft", "energy_above_hull_meV_per_atom": 2, "magnetic_order": "none"}, "notes_on_the_results": {"notes": ["ε∞ is 8.82 and ε₀ is 11.3, and 1/ε∞ − 1/ε₀, as a mean over directions, is 0.0246. The longitudinal polar modes that screen most lie between 26 and 46 meV.", "Electrons, at Γ: the conductivity mass is 0.13, and α uses ⟨√m⟩² = 0.13. Summed over the polar modes, α is 0.17, and with a mean phonon of 38 meV the length √(ħ/2mω) is 27.7 Å. The polaron is bound by 6.5 meV, and its mass is 0.14.", "Holes, at Γ: the conductivity mass is 0.42, and α uses ⟨√m⟩² = 0.44. Summed over the polar modes, α is 0.31, and with a mean phonon of 38 meV the length √(ħ/2mω) is 15.0 Å. The polaron is bound by 12.1 meV, and its mass is 0.45. With the band's anisotropy, the coupling adds to the polaron's mass, to first order, as α = 0.41 would in a round band. By direction and band, the masses run from about 0.11 to 1.3 or more, so one mass stands for them only roughly.", "Each band within 0.12 eV of an edge is calculated out to 0.4 Å⁻¹ from it, and interpolated smoothly between the calculated directions. The conductivity mass is from the carriers' mean squared speed in those bands, by Boltzmann's weights. Their kT is set to two fifths of the phonons' energy, so that a parabolic band's current would be carried at that energy.", "For the coupling and the range of masses, a band is taken as a parabola in each direction, which understates α and the polaron's mass where it flattens further out. Where it doesn't reach the phonons' energy, the parabola is fitted where it comes nearest to that, and is rough. In the coupling, a split-off band counts by its Boltzmann factor at 300 K, or is left out if it's over 0.04 eV away and flat in some direction. A polaron's mass is the conductivity mass times the factor that Feynman's whole solution gives for the ellipsoid that best fits its band.", "With so narrow a calculated gap, ε∞ and a light band's mass can be far off, and the polarons' values with them."]}, "run_times": {"this_property": ["r²SCAN+rVV10 finite-difference Γ-point phonons with their ground state (8 atoms, 120 k-points): 2.0 min on 16 vCPUs (AMD EPYC).", "r²SCAN DFPT permittivity and Born charges with their ground state (8 atoms, 120 k-points, 420-point k-mesh for the density and further k-points of its own for the field's response): 99 s on 16 vCPUs (AMD EPYC).", "r²SCAN+rVV10 single point with band energies (8 atoms, 48 k-points, bands at 105 k-points): 12 s on 16 vCPUs (AMD EPYC).", "r²SCAN+rVV10 single point with band energies, 2 runs (8 atoms, 48 k-points): 10 s (bands at 10 k-points) and 47 s (bands at 169 k-points) on 4 vCPUs.", "Together these used 65 vCPU-minutes."]}}